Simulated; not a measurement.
{"formula": "Cu8Al2Si", "space_group": "C2/m", "property": "optical response and colour of a metal", "method": {"name": "r²SCAN", "program": "dft", "known_error": "In our tests on 21 metals, its reflectance near 633 nm missed the measured one by 4 percentage points in the median, but by 19 to 28 in copper, TiN and AuAl₂, and in an earlier test by 38 in VN."}, "notes": ["The spectrum is that of independent particles, without local fields or spin–orbit coupling. The free electrons' damping isn't calculated, but taken as 0.1 eV. The transitions between bands are smeared by 0.1 eV, and their lifetimes, which would smooth peaks and dips, are left out.", "A reflectance is a flat surface's at normal incidence, and the colour is that of its mirror reflection in daylight. They and ε are means over polarisations. The film is free-standing and has that mean ε, and the sunlight is AM1.5G. The sphere is far smaller than the wavelength, and a value for a range is a mean over photon energy.", "r²SCAN puts the filled d bands of Cu too high, so any transitions from them begin too low, in a true metal by some tenths of an eV.", "The lowest plasmon is taken as the first energy at which ε₁ rises through zero with an ε₂ under 2, or under 5 if that zero is sharp. The strongest peak of energy loss can lie far higher. Over 8 eV ε₁ often grazes zero, so the plasmon can be many eV wide, and another zero could have counted. Its energy hasn't been tested against measurement."], "values": {"unscreened_plasma_energy_of_free_electrons_eV": 7.23, "least_unscreened_plasma_energy_over_polarisations_eV": 6.81, "polarisation_of_plasmon_and_onset": "none, as they are those of the mean ε", "lowest_plasmon_eV": 17.54, "interband_onset_eV": null, "reflectance_percent": {"450 nm": 57, "550 nm": 57, "633 nm": 63, "650 nm": 64}, "permittivity_at_633_nm": {"ε1": -8.3, "ε2": 12}, "interband_ε2": {"0.5 eV": 95, "0.75 eV": 43, "1 eV": 19, "1.25 eV": 13, "1.5 eV": 11, "2 eV": 12, "3 eV": 11, "5 eV": 7.3}, "plasmonic_quality_−ε1/ε2_at_633_nm": 0.66, "colour_CIELAB": {"L*": 81, "a*": 4, "b*": 2, "C*": 4}, "sunlight_absorbed_by_an_opaque_piece_percent": 27, "daylight_through_a_10_nm_film_percent": 31, "width_of_hyperbolic_range_eV": 0.0, "absorption_of_a_small_sphere_in_water_um2_per_um3": {"400 to 700 nm": 20, "700 to 1350 nm": 3.3}, "mean_interband_ε2_from_800_to_2500_nm": 30}, "structure": {"cell": {"a": 12.863, "b": 3.713, "c": 5.785, "beta": 107.32}, "sites": [["Cu", "4i", 0.0907, 0, 0.442], ["Cu", "4i", 0.1763, 0, 0.9072], ["Cu", "4i", 0.3601, 0, 0.8189], ["Cu", "4i", 0.4605, 0, 0.27], ["Al", "4i", 0.281, 0, 0.354], ["Si", "2a", 0, 0, 0]], "relaxed_in": "r²SCAN", "starting_structure": "a calculated one from the Alexandria database"}, "ground_state": {"method": "r²SCAN", "program": "dft", "energy_above_hull_meV_per_atom": 32, "magnetic_order": "none"}, "notes_on_the_results": {"notes": ["The free electrons' plasma energy is 7.23 eV (7.5 along b, 7.4 nearly perpendicular to the ab plane and 6.8 at 8° from a). With the transitions between bands, the lowest plasmon lies at 17.54 eV, where the mean ε₁ rises through zero and ε₂, with the free electrons' part, is 0.74.", "Up to 8 eV, the mean ε₂ of the transitions between bands has a local peak of 14 at 2.6 eV. It is already over 1 at 0.3 eV, the lowest energy that is looked at, so no onset is given. A clear window, in which it stays under 1 just above the plasmon, is looked for only where the plasmon lies under 5 eV.", "At 633 nm, depending on the polarisation, the reflectance runs from 60 to 66%, a contrast of 6 points.", "The absorption of a small sphere of it in water has no strong, clear peak between 0.5 and 5 eV, but rises to 67 μm² per μm³ by 5 eV. The sphere's plasmon needs ε₁ near −3.5 and a small ε₂."]}, "run_times": {"this_property": ["r²SCAN single point with independent-particle optics (11 atoms, 450 k-points, 126 bands, k·p interpolation between the k-points): 74 s on 16 vCPUs (AMD EPYC)."]}}